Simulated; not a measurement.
{"formula": "CaRu2As2", "space_group": "I4/mmm", "property": "pair of antisites", "of": {"defect": "As and Ru on each other's sites", "charge": 0}, "method": {"name": "r²SCAN supercell, relaxed in a fixed cell", "program": "dft", "known_error": "It wasn't checked against measurement; in our tests larger cells changed it by up to 0.52 eV, and may change it by more where the two atoms aren't neighbours or leave their sites."}, "notes": ["Two nearby atoms of unlike elements, from among As, Ca and Ru, were exchanged in a supercell of 50 atoms that repeats every 9.3 Å, and all atoms were relaxed in the fixed cell."], "structure": {"cell": {"a": 4.179, "c": 10.365}, "sites": [["Ca", "2a", 0, 0, 0], ["Ru", "4d", 0, 0.5, 0.25], ["As", "4e", 0, 0, 0.3664]], "relaxed_in": "r²SCAN", "starting_structure": "a calculated one from the Materials Project"}, "values": {"energy_to_exchange_two_nearby_atoms_eV": 3.91}, "ground_state": {"method": "r²SCAN", "program": "dft", "energy_above_hull_meV_per_atom": 0, "magnetic_order": "none"}, "notes_on_the_results": {"notes": ["The cheapest pair is As–Ru (2.41 Å), whose exchange takes 3.91 eV.", "The mean distance to the atoms that were nearest to each site goes from 2.41 to 2.70 Å with Ru on As's site (1 As and 3 Ru, which end at 2.25 to 3.06 Å) and from 2.41 to 2.81 Å with As on Ru's site (1 Ru and 3 As, which end at 2.25 to 3.00 Å). Those atoms are each site's nearest before the swap, and needn't be so afterwards. The distances that shorten by 0.4 Å or more, to under 3.6 Å, are 1 As–Ru from 2.77 to 2.27 Å, 2 Ca–Ru from 3.26 to 2.83 Å, 2 As–Ru from 2.95 to 2.41 Å, 1 Ru–Ru from 4.49 to 3.59 Å and 1 As–Ru from 4.18 to 3.30 Å. In all, 1 As and 1 Ru move by 1.0 to 1.1 Å.", "A learned potential (PET-OMat) gave DFT its first guesses. It also pushed the atoms around this pair to look for other minima, and the lowest that it reached in that way led DFT to the form that counts. Also relaxed: As–Ru (2.41 Å) from its first guess, 0.31 eV higher; Ca–Ru (5.34 Å) from its first guess, 2.12 eV higher; Ca–Ru (5.34 Å) from a pushed guess, 2.14 eV higher; Ca–Ru (3.33 Å), 2.41 eV higher. Part of that comparison is only on the relaxation's coarser k-points. A further pair was relaxed only with that potential, which puts As–Ca (3.26 Å) higher, though it can misrank them."]}, "run_times": {"this_property": ["The learned potential PET-OMat, relaxations of a supercell with an antisite pair, 2 runs (50 atoms): 44 s (1 defect position) and 51 s (3 defect positions) on 16 vCPUs.", "r²SCAN relaxation in a fixed cell, 7 runs (50 atoms, 18 k-points): from 50 s (4 steps) to 2.0 min (12 steps) on 16 vCPUs (AMD EPYC), summing to 8.7 min.", "r²SCAN single point, 13 runs (50 atoms): from 85 s (18 k-points, spin-polarised) to 5.1 min (180 k-points) on 16 vCPUs (AMD EPYC), summing to 33 min.", "r²SCAN single point, 2 runs (5 atoms): 10 s (180 k-points) and 47 s (1,800 k-points) on 4 vCPUs (AMD EPYC).", "Together these used 11 vCPU-hours.", "Its runs, timed or not, include those on the perfect crystal."]}}